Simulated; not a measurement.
{"formula": "Sc4IrAu2", "space_group": "R-3m", "property": "Mössbauer parameters", "of": {"nucleus": "197Au"}, "method": {"name": "r²SCAN", "program": "dft", "known_error": "Those of linear gold(I) were 11 to 38% too small, and those of square-planar gold(III) up to 1.9 mm/s off, most of all where the measured one is near zero."}, "notes": ["Spin–orbit coupling is left out, which can move the gradients at and beside Ir and Au. In our tests it moved some heavy elements' by next to nothing, and Bi's in Bi₂Se₃ by over half.", "The line was fitted to shifts from −1.47 to +2.45 mm/s, so one outside that range may be further off."], "values": {"sites": {"Au": {"isomer_shift_mm_per_s": null, "quadrupole_splitting_mm_per_s": -0.15, "Vzz_1e21_V_per_m2": -1.39, "asymmetry": 0, "Vzz_axis": "along c (towards a neighbouring Sc)"}}}, "structure": {"cell": {"a": 4.656, "c": 22.795}, "sites": [["Sc", "6c", 0, 0, 0.124], ["Sc", "6c", 0, 0, 0.3742], ["Ir", "3a", 0, 0, 0], ["Au", "6c", 0, 0, 0.2491]], "relaxed_in": "r²SCAN", "starting_structure": "a calculated one from the Alexandria database"}, "ground_state": {"method": "r²SCAN", "program": "dft", "energy_above_hull_meV_per_atom": 90, "magnetic_order": "none"}, "notes_on_the_results": {"notes": ["The parameters are for atoms at rest. Velocities are for the γ ray of 77.3 keV. The splitting has the sign of eQVzz, for the ground level's tabulated quadrupole moment Q of +547 mb (Stone, IAEA, INDC(NDS)-0833, 2021).", "At Au the isomer shift comes out as +6.56 mm/s.", "By Löwdin's projections in the DFT code, Au's d orbitals hold 9.54 electrons, and dxy + dx²−y² − (dxz + dyz)/2 − dz² is 0.00, with z along the axis of Vzz. These counts move charge from anions to cations, so they compare only between sites with like neighbours, and to about 0.03 electron. A positive imbalance makes Vzz more positive, but uneven p orbitals, which aren't counted, often outweigh it.", "The isomer shift is against a source in Pt, from the density at the nucleus by a straight line that is fitted to the measured shifts of 12 sites. It misses those by nearly a fifth of their range, so the shift isn't given as a value."]}, "run_times": {"this_property": ["r²SCAN single point with electric field gradients (7 atoms, 2,916 k-points): 86 s on 4 vCPUs (Intel Xeon).", "r²SCAN single point with electric field gradients on a coarser k-mesh as a check (7 atoms, 1,372 k-points): 40 s on 4 vCPUs (Intel Xeon).", "r²SCAN single point (7 atoms, 784 k-points): 30 s on 4 vCPUs (Intel Xeon).", "Together these used 10 vCPU-minutes."]}}